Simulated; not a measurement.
{"formula": "SrCaNi10", "space_group": "Pmmm", "property": "Bader charges", "method": {"name": "r²SCAN, with Bader's analysis of the density", "program": "our DFT code", "known_error": "In our tests on over 100 crystals, our DFT code's and VASP's mean charges of an element differed by 0.01 e in the median, and by about 0.3 e at most, in perchlorates, where our DFT code's match a calculation with all the electrons."}, "notes": ["A Bader charge is not an oxidation state: in a salt it's usually smaller, and in an alloy it also counts how the atoms share the space.", "Our own script averages the atoms' charges, and gives any maximum of the density on a bond between two like atoms of a non-metal or metalloid to those atoms.", "Electrons between the atoms, as in an electride, count as an atom's unless the density has a maximum there.", "The remaining notes are on the crystal's structure and ground state.", "r²SCAN can give a metal moments that are too large, or that the real one lacks, and can choose the wrong order."], "values": {"mean_charges_e": {"Sr": 1.29, "Ca": 1.36, "Ni": -0.27}, "mean_basin_volumes_Å3": {"Sr": 16.0, "Ca": 12.2, "Ni": 13.7}}, "structure": {"cell": {"a": 3.89, "b": 4.949, "c": 8.584}, "sites": [["Sr", "1a", 0, 0, 0], ["Ca", "1g", 0, 0.5, 0.5], ["Ni", "1d", 0.5, 0, 0.5], ["Ni", "1f", 0.5, 0.5, 0], ["Ni", "2q", 0, 0, 0.3394], ["Ni", "2r", 0, 0.5, 0.1737], ["Ni", "4v", 0.5, 0.2528, 0.2552]], "relaxed_in": "r²SCAN", "starting_structure": "a calculated one from the Alexandria database"}, "ground_state": {"method": "r²SCAN", "program": "our DFT code", "energy_above_hull_meV_per_atom": 22, "magnetic_order": "ferromagnetic"}, "run_times": {"this_property": ["Our DFT code, r²SCAN single point with Bader charges (12 atoms, 504 k-points, spin-polarised): 38 s on 16 vCPUs (AMD EPYC)."]}}